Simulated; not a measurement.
{"formula": "SrBiTeO6", "space_group": "P-31c", "property": "Bader charges", "method": {"name": "r²SCAN, with Bader's analysis of the density", "program": "our DFT code", "known_error": "In our tests on over 100 crystals, our DFT code's and VASP's mean charges of an element differed by 0.01 e in the median, and by about 0.3 e at most, in perchlorates, where our DFT code's match a calculation with all the electrons."}, "notes": ["A Bader charge is not an oxidation state: in a salt it's usually smaller, and in an alloy it also counts how the atoms share the space.", "Our own script averages the atoms' charges, and gives any maximum of the density on a bond between two like atoms of a non-metal or metalloid to those atoms.", "Electrons between the atoms, as in an electride, count as an atom's unless the density has a maximum there.", "The values leave out spin–orbit coupling.", "The remaining notes are on the crystal's structure and ground state.", "Without a U, r²SCAN can turn an insulating oxide or halide with moments into a metal.", "r²SCAN can give a metal moments that are too large, or that the real one lacks, and can choose the wrong order.", "By the formula's charges, its Bi or Te has a partly filled s shell, so in the real crystal those ions may split into two valences, and have no moments. In our tests the lowest forms of BaBiO₃, SrBiO₃ and BiO₂ had two Bi sites and no moments."], "caution": "The crystal's structure or ground state is in some doubt; see the notes after the results.", "values": {"mean_charges_e": {"Sr": 1.71, "Bi": 2.22, "Te": 3.39, "O": -1.22}, "mean_basin_volumes_Å3": {"Sr": 18.1, "Bi": 16.3, "Te": 8.7, "O": 16.3}}, "structure": {"cell": {"a": 5.583, "c": 10.432}, "sites": [["Sr", "2b", 0, 0, 0], ["Bi", "2c", "1/3", "2/3", 0.25], ["Te", "2d", "2/3", "1/3", 0.25], ["O", "12i", 0.0405, 0.3911, 0.6432]], "relaxed_in": "r²SCAN", "starting_structure": "a calculated one from the Alexandria database"}, "ground_state": {"method": "r²SCAN", "program": "our DFT code", "energy_above_hull_meV_per_atom": 68, "magnetic_order": "ferromagnetic", "kind_of_order_is_decided_in_this_method": false}, "notes_on_the_results": {"notes": ["The remaining notes are on the crystal's structure and ground state.", "The magnetic order is undecided, since no order with opposed spins was tried."]}, "run_times": {"this_property": ["Our DFT code, r²SCAN single point with Bader charges (18 atoms, 405 k-points, spin-polarised): 33 s on 16 vCPUs (AMD EPYC)."]}}